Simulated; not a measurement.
{"formula": "ZrVGe", "space_group": "I4/mmm", "property": "surface energy and work function", "of": {"face": "(1 0 3)", "termination": "half a plane of V, with Ge at 0.34 Å beneath it as cut"}, "method": {"name": "r²SCAN on a slab", "program": "dft", "known_error": "In our r²SCAN tests on four faces of Fe and Ni, work functions were 0.25 to 1.0 eV too low, and Fe's mean surface energy matched measurement; other magnets' are untested."}, "notes": ["Those differ slightly, which adds to the error of any difference between the runs, and can by itself fail a check.", "The slab was started in the crystal's magnetic order, and no other was tried at the face.", "The surface stress is rough: in our test on one face of a metal, it went from 0.8 to 1.9 N/m with the mesh and the thickness.", "The moments are sizes, for each element's outermost atoms, however deep those lie. Each is within a sphere whose radius is about 0.4 of its atom's shortest bond, so a change in that bond at the face changes the value by that alone.", "The cut leaves half of one plane on each side, and a face that ends in a whole plane can have very different values.", "The slab is bare and stoichiometric. A learned potential (PET-OMat) chose its cut and starting positions, from which r²SCAN relaxed it. A reconstruction may have been missed, and no other thickness was tried."], "caution": "The crystal's structure or ground state is in some doubt; see the notes after the results.", "values": {"surface_energy_J_per_m2": 2.36, "work_function_eV": 4.14, "tensile_surface_stress_averaged_over_directions_N_per_m": 1.6, "outer_atoms_move_out_from_slab_middle_A": {"V": -0.11}, "moment_within_spheres_of_topmost_atoms_μB": {"V": 2.19}, "their_moment_within_spheres_in_the_crystal_μB": {"V": 1.26}}, "structure": {"cell": {"a": 3.759, "c": 14.547}, "sites": [["Zr", "4e", 0, 0, 0.1763], ["V", "4c", 0, 0.5, 0], ["Ge", "4e", 0, 0, 0.3721]], "relaxed_in": "r²SCAN", "starting_structure": "a calculated one from the Materials Project", "slab": {"atoms": 48, "thickness_A": 11.9, "surface_cell": {"a": 3.76, "b": 18.41, "gamma": 90.0}}}, "ground_state": {"method": "r²SCAN", "program": "dft", "energy_above_hull_meV_per_atom": 0, "magnetic_order": "antiferromagnetic"}, "notes_on_the_results": {"notes": ["The cut breaks 17.3 Zr–Ge (2.75 to 2.85 Å), 11.6 Zr–V (3.18 Å), 5.8 V–Ge (2.64 Å), 5.8 V–V (2.66 Å) and 5.8 Zr–Zr (3.42 Å) bonds per nm², for the two new faces together.", "Another cut of this face gives 2.37 J/m², as the mean of its two sides.", "The remaining notes are on the crystal's structure and ground state.", "Only some starts reach its moments, and DFT often gives such a metal moments that the real one lacks, so this one's may not be real."]}, "run_times": {"this_property": ["The learned potential PET-OMat, first guess at the structure, which DFT may not use (12 atoms): 6 s on 4 vCPUs (AMD EPYC).", "The learned potential PET-OMat, screening and relaxations of candidate slabs, 3 runs (at most 96 atoms): from 38 s (1 face) to 2.6 min (12 faces) on 16 vCPUs, summing to 3.9 min.", "r²SCAN relaxation in a fixed cell, 6 runs (spin-polarised, cell with vacuum): from 46 s (12 atoms, 100 k-points, 5 steps) to 15 min (48 atoms, 20 k-points, 6 steps) on 16 vCPUs (AMD EPYC), summing to 41 min.", "r²SCAN single point, 9 runs (spin-polarised): from 28 s (12 atoms, 1,125 k-points) to 7.6 min (48 atoms, 45 k-points, cell with vacuum) on 16 vCPUs (AMD EPYC), summing to 30 min.", "r²SCAN relaxation in a fixed cell (36 atoms, 30 k-points, spin-polarised, cell with vacuum, 9 steps): 44 min on 16 vCPUs (AMD EPYC).", "Together these used 32 vCPU-hours.", "These runs were for 6 cuts of its faces together."]}}